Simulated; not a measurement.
{"formula": "TiRh", "space_group": "P4/mmm", "property": "shifts of the vibrations at Γ with pressure", "method": {"name": "harmonic modes at Γ, from force constants by displacements in r²SCAN, in cells with 2% less and more volume, with the shape and atoms relaxed, in the same magnetic order", "program": "The DFT code, with our own scripts for the modes and their slopes", "known_error": "In our only test on a metal, Sb, the slope was nearly twice the measured one, while in 14 insulators without moments, half of 62 measured slopes, all under 10 cm⁻¹ per GPa, were met within 0.4."}, "notes": ["A Grüneisen parameter is −d ln ν/d ln V, and a slope is that times the frequency over the bulk modulus, both at zero pressure and 0 K.", "In our tests, two codes' Grüneisen parameters differed by up to 0.15 for lines above 170 cm⁻¹, and mostly by up to 0.4 for those from 90 to 150, and none under 90 was compared.", "The k-points can move a metal's low modes far: in our tests a denser mesh raised one by half in one metal, and made a large imaginary one real in another.", "Wavevectors q are in the reciprocal axes of the conventional cell.", "The remaining notes are on the crystal's structure and ground state.", "A real form can lie above another if it is made at high pressure or temperature. DFT can also misrank two forms, as r²SCAN puts rutile above anatase, and hcp Co above bcc."], "caution": "Some of these results are doubtful; see the notes after them.", "values": {"highest_mode_slope_cm-1_per_GPa": 2.8, "highest_mode_gruneisen_parameter": 2.91, "least_gruneisen_parameter_of_modes_from_50_cm-1": 2.66, "modes": [{"frequency_cm-1": 188, "symmetry": "Eu", "allowed_in": "infrared", "gruneisen_parameter": 2.66, "slope_cm-1_per_GPa": 2.4, "kinetic_energy_and_motion": "Ti 68%, Rh 32%"}, {"frequency_cm-1": 198, "symmetry": "A2u", "allowed_in": "infrared", "gruneisen_parameter": 2.91, "slope_cm-1_per_GPa": 2.8, "kinetic_energy_and_motion": "Ti 68%, Rh 32%"}], "bulk_modulus_GPa": 205, "percent_change_of_axes_for_1_percent_of_volume": {"a": 0.35, "c": 0.31}}, "structure": {"cell": {"a": 2.945, "c": 3.395}, "sites": [["Ti", "1a", 0, 0, 0], ["Rh", "1d", 0.5, 0.5, 0.5]], "relaxed_in": "r²SCAN", "starting_structure": "a calculated one from the Materials Project"}, "ground_state": {"method": "r²SCAN", "program": "dft", "energy_above_hull_meV_per_atom": 24, "magnetic_order": "antiferromagnetic", "kind_of_order_is_decided_in_this_method": false}, "notes_on_the_results": {"notes": ["If it's really a metal, free electrons largely hide the infrared lines.", "Its harmonic spectrum, by frozen waves, has a mode of 127i cm⁻¹ at q = (1/4, 1/4, 1/2), so the crystal may distort at 0 K, and all of this is for the undistorted structure. r²SCAN can invent an imaginary mode in a magnetic metal: in our test it gave a stable ferromagnet (hcp Co) a large one, in two programs.", "The remaining notes are on the crystal's structure and ground state.", "The crystal lies 24 meV per atom above another structure of this formula, one built by analogy with a form of ZrRh, in space group Cmcm.", "The magnetic order is undecided, since the lowest states are too close to rank with confidence. DFT often gives a metal weak moments that the real one lacks, so this one's may not be real."]}, "run_times": {"this_property": ["r²SCAN relaxation in a fixed cell, 5 runs (4 atoms, 3,584 k-points, spin-polarised, 1 step): 8 to 13 s each on 16 vCPUs (AMD EPYC), summing to 52 s.", "r²SCAN finite-difference Γ-point phonons with their ground state, 3 runs (4 atoms, 3,388 k-points, spin-polarised): 2.4 to 2.9 min each on 16 vCPUs (AMD EPYC), summing to 7.9 min.", "Together these used 2.3 vCPU-hours."]}}